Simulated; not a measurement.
{"formula": "CeAgTeSe", "space_group": "R-3m", "property": "magnetic ground state among collinear orders", "method": {"name": "r²SCAN+rVV10", "program": "dft", "known_error": "On compounds of Ce, Yb and the actinides in our tests, it told rightly whether a magnet has a net moment or is an antiferromagnet in 29 of 41, and gave moments to 30 of 43 that have no magnetic order. Its competing phases and elements may have used any of our builds. Put on one zero, their energies agreed within 0.13 meV per atom in nine of ten, but about one magnetic run in fifty ended in another state."}, "notes": ["The moments are spins alone, and a site's is that within a sphere whose radius is about 0.4 of its atom's shortest bond.", "The values with spin–orbit coupling rest on a further run, with no atom moved and the spins started along c. All the others leave it out. A small change in Ce's spin doesn't show that the coupling matters little.", "r²SCAN leaves the 4f electron of trivalent Ce at the Fermi level, which can make an insulator a metal. A partly filled 4f shell has several states in r²SCAN, and a calculation can end in one that is up to 0.1 eV per atom above the lowest.", "The moment on Ce is the spin alone, without the orbital moment, which opposes the spin and is usually larger."], "caution": "Some of these results are doubtful; see the notes after them.", "structure": {"cell": {"a": 4.735, "c": 35.374}, "sites": [["Ag", "6c", 0, 0, 0.1938], ["Ce", "6c", 0, 0, 0.3897], ["Te", "6c", 0, 0, 0.1128], ["Se", "6c", 0, 0, 0.303]], "relaxed_in": "r²SCAN+rVV10", "starting_structure": "a calculated one from the Alexandria database"}, "values": {"magnetic_order": "antiferromagnetic", "kind_of_order_is_decided_in_this_method": false, "net_moment_μB_per_formula_unit": 0.0, "site_moments_μB": {"Ce": [1.01, -1.01]}, "with_spin_orbit": {"sizes_of_spin_moments_μB": {"Ce": 0.99}}, "without_it_on_the_same_k_points": {"sizes_of_spin_moments_μB": {"Ce": 1.01}}, "list_of_orders": [{"order": "the ground state's order (spins opposed in 2/3 of the Ce–Ce pairs at 4.73 Å, 2/3 at 4.83 Å and none at 7.80 Å)", "energy_meV_per_magnetic_atom": -104}, {"order": "spins opposed in 2/3 of the Ce–Ce pairs at 4.73 Å, 1/3 at 4.83 Å and all at 7.80 Å", "energy_meV_per_magnetic_atom": -104}, {"order": "spins opposed in none of the Ce–Ce pairs at 4.73 Å, all at 4.83 Å and all at 7.80 Å", "energy_meV_per_magnetic_atom": -53}, {"order": "spins opposed in none of the Ce–Ce pairs at 4.73 Å, none at 4.83 Å and all at 7.80 Å", "energy_meV_per_magnetic_atom": -0.1}, {"order": "parallel spins", "energy_meV_per_magnetic_atom": 0}]}, "ground_state": {"method": "r²SCAN+rVV10", "program": "dft", "energy_above_hull_meV_per_atom": 46}, "notes_on_the_results": {"notes": ["By their coarse meshes of k-points, the list's energies can be several meV off.", "The magnetic order is undecided, since the lowest states are too close to rank with confidence. One of them has a net moment of 1.0 μB per formula unit, and the values are for another. Spins are opposed in 2/3 of the Ce–Ce pairs at 4.73 Å and in 2/3 at 4.83 Å. The spins form alternating (110) layers, 2.4 Å apart.", "This is the lowest state found from nine collinear starts. The list's distances and energies, per Ce, are from rougher runs with fewer k-points, on the structure relaxed from parallel spins. With the full k-points, and relaxed only where that promised a gain, this state lies 0.4 meV per Ce below parallel spins. Relaxing this order promised next to no gain, so its structure is the one to which the parallel start relaxed. The list leaves out further states, from +0.2 up.", "The list's differences are far larger than the final runs', so its states probably have other fillings of the orbitals, and those differences aren't couplings of the spins.", "Beside the open 4f shell of trivalent Ce, the gap in r²SCAN+rVV10 usually opens at the 4f levels, and one of this size was typically a third of HSE06's in our tests."]}}